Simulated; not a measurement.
{"formula": "NaLi2Bi", "space_group": "Fm-3m", "property": "refractive index and optical absorption", "method": {"name": "r²SCAN with spin–orbit coupling, by independent particles, with the shift that would give HSE06's gap without the coupling, and without excitons, local fields or phonons", "program": "dft", "known_error": "In our tests it missed 15 measured gaps of compounds of Tl, Pb or Bi by 0.4 eV on average, mostly too low, and eight refractive indices were 4% too high."}, "notes": ["Each transition is smeared by 0.1 eV, which limits how well an onset is placed.", "The remaining notes are on the crystal's structure and ground state.", "The ground state's two gaps alone don't show whether spin–orbit coupling has inverted the bands.", "Without spin–orbit coupling, the gap in r²SCAN of a compound of Pb, Bi or Po can be far wider than the real one, as it is in PbTe and Bi₂Te₃.", "With spin–orbit coupling a gap in r²SCAN is usually too narrow, unless the bands are inverted, so it needn't be nearer the real one than the gap without."], "caution": "Some of these results are doubtful; see the notes after them.", "structure": {"cell": {"a": 6.958}, "sites": [["Na", "4a", 0, 0, 0], ["Li", "8c", 0.25, 0.25, 0.25], ["Bi", "4b", 0.5, 0.5, 0.5]], "relaxed_in": "r²SCAN", "starting_structure": "a calculated one from the Materials Project"}, "values": {"refractive_index_at_long_wavelengths": 3.3, "electronic_permittivity": 10.9, "refractive_index_at_589_nm": 3.86, "abbe_number": null, "onset_of_direct_absorption_at_1_per_μm_eV": 0.69, "onset_above_band_gap_eV": 0.42, "onset_of_direct_absorption_at_10_per_μm_eV": 2.01, "direct_absorption_at_589_nm_per_μm": 11, "efficiency_of_an_ideal_solar_cell_0.5_μm_thick_by_direct_absorption_percent": 2.8}, "ground_state": {"method": "r²SCAN", "program": "dft", "energy_above_hull_meV_per_atom": 0, "magnetic_order": "none"}, "notes_on_the_results": {"notes": ["Every transition is moved down by 0.06 eV, which without the coupling would make the least direct gap 1.06 eV, as in HSE06. The coupling narrows r²SCAN's least direct gap by 0.55 eV, to 0.56 eV, which the shift makes 0.51 eV. It narrows r²SCAN's band gap by 0.58 eV, and the same change turns the 0.84 eV in HSE06 into 0.26 eV.", "Up to 8 eV, the mean ε₂, smoothed by 0.1 eV, has a peak of 23 at 3.3 eV.", "Light of 589 nm lies above the direct gap, so the index there is the real part of a complex one, which we haven't tested and which can change fast with the wavelength. The index rises by 0.4973 from 656 to 486 nm, for an Abbe number of 5.8, which doesn't count, since the crystal absorbs at or near those wavelengths.", "Sunlight (AM1.5G) offers 69.0 mA/cm² above the band gap of 0.26 eV, of which a film 500 nm thick on a mirror, with no reflection at its front, absorbs 59.1 by direct transitions. With only the radiative loss of a perfect absorber with that gap, a film's efficiency would be 2.8%.", "Without the coupling, by the same functional and shift, absorption would reach 1 per μm at 1.15 eV, which is 0.31 eV above its band gap of 0.84 eV; at 589 nm the absorption would be 9.5 per μm and the index 3.84; a film's efficiency would be 20.9%."]}, "run_times": {"this_property": ["r²SCAN single point (4 atoms, 5×5×5 k-mesh): 3 s on 4 vCPUs (Intel Xeon).", "HSE06 single point with band energies (4 atoms, 6×6×6 k-mesh, bands at 1 k-point): 7 s on 16 vCPUs (Intel Xeon).", "r²SCAN+SOC single point with band energies (4 atoms, 6×6×6 k-mesh, with a search for the band edges over many further k-points): 5 s on 4 vCPUs (Intel Xeon).", "r²SCAN+SOC ground state and band symmetries (4 atoms, 6×6×6 k-mesh): 7 s on 16 vCPUs (Intel Xeon).", "r²SCAN+SOC single point with independent-particle optics (4 atoms, 7×7×7 k-mesh, 35×35×35 k-mesh for the optics, 64 bands): 70 s on 16 vCPUs (AMD EPYC).", "r²SCAN single point with independent-particle optics (4 atoms, 7×7×7 k-mesh, 35×35×35 k-mesh for the optics, 32 bands): 22 s on 16 vCPUs (Intel Xeon).", "r²SCAN single point with independent-particle optics (4 atoms, 7×7×7 k-mesh, 32 bands, k·p interpolation between the k-points): 10 s on 4 vCPUs (Intel Xeon).", "Together these used 29 vCPU-minutes."]}}